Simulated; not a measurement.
{"property": "core-level binding energies and their shifts (XPS)", "surface": "bare Si₀.₅Ge₀.₅(100), with buckled dimers (p(2×2))", "species": "Cl2 (chlorine), after a reaction on the surface. It is split into 2 × Cl (bonded to the surface's Si). Within the adsorbate 1 Cl–Cl bond opened.", "structure_from": "r²SCAN+rVV10 in our DFT code relaxed it, after a search with a learned potential. That search was for the whole adsorbate and met this product on the way, so other products may lie lower, and the barrier to it wasn't calculated. In that functional it lies at -5.18 eV from the clean slab and the free adsorbate.", "series": ["Core levels of the products of the adsorption of chlorinating gases on bare Si₀.₅Ge₀.₅(100), with buckled dimers (p(2×2)), changing the gas", "Core levels of the products of the adsorption of Cl2 on the bare (100) faces of group IV, changing the crystal", "Core levels of the products of the adsorption of Cl2 on Si₀.₅Ge₀.₅(100), changing how the surface is ended"], "slab": "The slab was cut from the bulk crystal, with 7 atomic layers and an H-capped back. The lowest 2 layers and their H are held. Here its cell has 28 Si, 28 Ge, 16 H and 2 Cl in all, on 1.22 nm², which makes 0.82 of the added species per nm². The alloy is one random arrangement, with each layer half Ge and every dimer Si–Ge, whereas Ge gathers at a real face.", "definition": "A binding energy is the energy that takes one electron out of that atom's core shell, with the other electrons relaxed and the nuclei held, as in the main line of an X-ray photoelectron spectrum (XPS). It counts from the clean face's vacuum level, with the substrate's own lines held where they are on the clean face, as spectra are aligned in practice. A measured spectrum counts from the sample's Fermi level, and so lies several eV lower, so it's the distances between the lines here, the substrate's included, that compare with one. A shift is this line less the other, so that a positive one is a higher binding energy. Its initial-state part is the change in the depth of the shell's Kohn–Sham level without a hole, and its final-state part is the rest, which is negative where the hole is better screened. Satellites, multiplets and vibrations are left out.", "method": "Plane-wave PAW DFT in VASP 6.6.1, in r²SCAN, HSE06 and PBEsol, all on that one structure, with a cutoff of 450 eV, real-space projectors, Gaussian smearing of 0.05 eV, a shifted 2×2 mesh, and the Coulomb kernel cut off across the vacuum. The PAW files are Si_GW, Ge_d, H and Cl_GW. Each energy is the difference of two self-consistent total energies, with and without the hole (ΔSCF). The hole is spherical and has no spin, and the rest of the core is frozen. The runs have no spin. The electron leaves the slab. Our own classical correction turns the thin slab, with a hole in every cell, into a thick solid with one hole. It treats the hole as a charge in a layered dielectric (after Komsa and Pasquarello, Phys. Rev. Lett. 110, 095505, 2013), whose permittivity is the slab's own answer to a field in r²SCAN. With a hole the bands' fillings are held, with few or no empty bands, so VASP's warnings of too few bands and of their order are expected. The energy is minimised until a step gains under 3 meV, or for at most 16 steps (twice, if those still gain over 30), in PBEsol from the ground state's orbitals, and then in each other functional from the last one's. That aims at the state which grows out of the ground state, though where the hole pulls an empty level down, electrons can drift into it. Ge's 3d shell is in the valence, so a hole in its 3p shell stands in for one in 3d. HSE06 took one point of that mesh, plus r²SCAN's change from there to the whole mesh. Charges are Bader's, from critic2, and count the hole's own. They're only a rough guide to a shift, since a hole makes its atom's basin swell, and the border between two atoms of one element moves easily. So a species' gain of Bader electrons overstates what the hole draws from the slab, most of all where its atom is bonded to the surface. A bond here is a distance within about 0.4 Å of the sum of two covalent radii.", "scale": "The calculation gives only differences, so each functional is made to match one measured line of each element, which no shift depends on: Cl 2p3/2 at 207.39 eV in HCl gas (as given by Beach, 1985); Si 2p3/2 at 107.1 eV in SiH4 gas (our estimate from the 107.3 eV that Ozaki et al., 2016 give for Si 2p, which we take for the doublet's centre); Ge 3d5/2 at 36.85 eV in GeH4 gas (our estimate from the unresolved doublet's 36.9 eV in Perry and Jolly, 1973, on a later calibration).", "known_errors": "Our lab check was on bare and ended faces of Si, Ge, diamond and SiC, small organic molecules on Si and Ge, and bare III–V faces. r²SCAN missed 31 measured shifts between two lines of one element in one sample by 0.12 eV on average, or 25% of their mean size (HSE06 by 0.12 eV and PBEsol by 0.14 eV), and by 0.6 at most, and had the right sign in 24 of the 25 of 0.2 eV or more. It missed 6 distances between lines of unlike elements by 0.17 eV on average, or 0.06% (HSE06 by 0.16 eV and PBEsol by 0.24 eV), and by 0.3 at most. In a change of those from one species or surface to another it missed by 0.23 eV, or 25% of the changes' mean size. That met our own marks. On the molecules by which we chose the PAW files, r²SCAN's shifts differed on average from those of all-electron PySCF, whose whole core relaxes, by 0.09 eV for Cl (3%; 7 molecules; 0.03 eV in the final-state part alone), 0.18 eV for Si (7%; 6 molecules; 0.11 eV in the final-state part alone) and 0.04 eV for Ge (1%; 5 molecules; 0.10 eV in the final-state part alone). In tests on a few insulators and semiconductors, a line moved by 0.03 eV on average and 0.16 at most with the holes twice as far apart, at the same coverage (21 holes, in PBEsol); by 0.03 eV on average and 0.10 at most with a thicker slab (9 holes, in PBEsol); by 0.01 eV on average and 0.08 at most with a finer k-mesh (15 holes, in PBEsol); by 0.03 eV on average and 0.13 at most with a cutoff of 600 eV and exact projectors (9 holes, in r²SCAN). Between our thin slabs of one compound, the distance of the substrate's own lines from each other varies by up to about 0.4 eV (0.7 in SrTiO₃). No shift of a surface species from a free molecule was checked against measurements, and such a one also has the error of the face's vacuum level. The lines are for this coverage, and include the field of the species in the other cells. In three PBEsol tests outside metals, a quarter of the coverage moved a line by 0.14 to 0.37 eV, or 14 to 27% of the species' change to the vacuum level. A line also depends on its structure: bonds 0.02 Å shorter moved one molecule's Hf 4f by 0.22 eV.", "substrate": {"about": "Its own lines are of a hole on one atom near the clean slab's middle, which is only 4 Å under its outermost atoms, moved by their initial-state shifts to the mean of that element's atoms there.", "binding_energy_eV": {"Si 2p3/2": {"r²SCAN": 104.21, "HSE06": 104.23, "PBEsol": 104.29}, "Ge 3d5/2": {"r²SCAN": 33.92, "HSE06": 33.94, "PBEsol": 33.93}}, "standard_deviation_of_those_atoms'_levels_in_r²SCAN_eV": {"Si": 0.13, "Ge": 0.08}, "electronic_permittivity_in_the_slab's_middle_in_r²SCAN": 13.8, "change_of_the_vacuum_level_from_the_clean_face's_in_r²SCAN_eV": 0.32}, "lines": [{"line": "Cl 2p3/2", "atom": "Cl1", "which_is": "Cl, bonded to Si of the surface", "atoms_like_it_with_itself": 2, "bond_lengths_ang": {"surface Si": [2.09]}, "height_over_the_clean_face's_outermost_heavy_atom_ang": 1.4, "binding_energy_eV": {"r²SCAN": 203.62, "HSE06": 203.53, "PBEsol": 203.58}, "shifts": [{"from": "free Cl2's Cl bonded to Cl", "eV": {"r²SCAN": -4.3, "HSE06": -4.36, "PBEsol": -4.33}, "initial-state_part_in_r²SCAN_eV": -1.68, "final-state_part_in_r²SCAN_eV": -2.62}], "in_r²SCAN": {"bader_charge_without_and_with_the_hole_e": [-0.77, -0.03], "species'_gain_of_bader_electrons_with_the_hole": 0.25, "range_of_the_like_atoms'_initial-state_shifts_from_this_one_eV": [0.0, 0.33], "correction_for_the_hole's_images_already_included_eV": 2.5}}, {"line": "Si 2p3/2", "atom": "Si2", "which_is": "surface Si bonded to Si and 2 Ge, and to Cl of the species", "atoms_like_it_with_itself": 2, "bond_lengths_ang": {"Si": [2.36], "Ge": [2.41, 2.51], "species Cl": [2.09]}, "height_over_the_clean_face's_outermost_heavy_atom_ang": -0.4, "binding_energy_eV": {"r²SCAN": 104.75, "HSE06": 104.78, "PBEsol": 104.79}, "shifts": [{"from": "the substrate's own line", "eV": {"r²SCAN": 0.54, "HSE06": 0.55, "PBEsol": 0.5}, "initial-state_part_in_r²SCAN_eV": 0.38, "final-state_part_in_r²SCAN_eV": 0.16}], "in_r²SCAN": {"bader_charge_without_and_with_the_hole_e": [0.78, -0.1], "range_of_the_like_atoms'_initial-state_shifts_from_this_one_eV": [0.0, 0.32], "correction_for_the_hole's_images_already_included_eV": 2.24}}], "agreement_of_the_functionals": {"shifts_whose_sign_they_agree_on": 2, "shifts_whose_sign_they_disagree_on": 0, "their_mean_span": "0.05 eV, or 2% of the shifts' mean size"}, "clean_face's_top_atoms'_binding_energies_in_r²SCAN_eV": ["Si bonded to 3 Ge, 0.9 Å deep: 104.36", "Si bonded to Si and 2 Ge, 0.9 Å deep: 104.31", "Si bonded to 2 Si and Ge, 0.9 Å deep: 104.28", "Si bonded to Si and 3 Ge, 1.6 Å deep: 104.17"], "structure": {"about": "In Å, with z along the outward normal. The atoms with lines are numbered, and the rest of the species and the slab's nearest atoms follow.", "cell_ang": [[11.067, 0.0, 0.0], [0.0, 11.067, 0.0], [0.0, 0.0, 22.0]], "atoms": ["Cl1 0.00 0.00 0.00", "Si2 -0.74 0.69 -1.83", "Cl 0.14 -5.36 0.08", "Si 0.35 -5.72 -1.95", "Si -1.57 -1.13 -3.07", "Ge 1.18 1.47 -3.04", "Ge -2.48 2.45 -1.36", "Si -2.81 0.17 -4.56"]}, "run_times": ["the ground state of a slab in VASP, in PBEsol and then r²SCAN, with its answer to a field (74 atoms): 794 s on 16 vCPUs (AMD EPYC).", "the ground state of a slab in VASP, in PBEsol and then r²SCAN and then HSE06 (74 atoms): 919 s on 16 vCPUs (AMD EPYC).", "a core hole of a slab in VASP, in PBEsol and then r²SCAN, 2 runs (74 atoms): 392 to 476 s each on 16 vCPUs (AMD EPYC, Intel Xeon).", "a core hole of a slab in VASP, in PBEsol and then r²SCAN and then HSE06, 2 runs (74 atoms): 649 to 1,811 s each on 16 vCPUs (AMD EPYC)."]}